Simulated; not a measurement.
{"material": "amorphous Ge₁₉Se₈₁", "family": "selector and phase-change alloys", "design": {"base": "Se", "second": "Ge", "second_percent": 19, "third": null, "third_percent": 0, "fourth": null, "fourth_percent": 0}, "nominal_atomic_percent": {"Ge": 19.0, "Se": 81.0}, "method": "One cell of this glass, which learned potentials quenched from the melt and DFT then relaxed. One cell's values scatter about the glass's. The melts were cooled under a load, which was chosen to bring six trial glasses near their measured densities. So fast a quench leaves more disorder than a real glass has, and the composition may really crystallise or unmix. VASP then calculated the cells in r²SCAN+rVV10 at one k-point, without spin. A cell counts as relaxed if no force is over 0.15 eV/Å. A learned potential proposes how the ions follow a strain or a field, and directions in which it slides are pinned. That can leave one cell's modulus a fifth too high. The moduli are Voigt's averages, an upper bound. Neighbours are counted within 0.4 Å of the sum of their covalent radii but not across four-membered rings, and their means are over the atoms. The mean bond length averages each kind of bond's median. The formation energy is from the elements' crystals and molecules, whose runs had their own cutoff and k-meshes, with no correction. The electrons' responses are plain r²SCAN's. The spectrum is of independent electrons on a finer mesh, with the empty bands raised by HSE06's shift. Tauc's line is fitted where α is 100,000 to 400,000 per cm. The index is at 1550 nm, from that spectrum alone. The index leaves out the defects' absorption, below the Tauc gap or under 0.25 eV in r²SCAN. A nearly gapless cell's index can be a fifth from the others'.", "check_against_measurements": {"summary": "Against measurements on chalcogenide films and glasses, this method's mean error, and its root-mean-square error in a change, were: density 3% low and 4% (32 cases, and 1 with no value); Young's modulus 14% low and 20% (32 cases); index 7% high and 11% (18 cases); dielectric constant κ 4% high and 24% (8 cases, and 2 with no value); Tauc gap 22% low and 29% (27 cases). Over amorphous materials of all sorts, they were 1% high and 2% for 50 bond lengths, and 1% high and 13% for 53 coordination numbers. Between like materials the Tauc gap did no better than predicting no change. There were too few cases to judge dielectric constant κ. No formation energy or thermal conductivity was compared.", "properties": {"density": {"bar": "met", "least_change_taken_as_resolved": "10%"}, "Young's modulus": {"bar": "missed, with an error in a change of 20%, against a bar of 13% and 44% for predicting no change", "least_change_taken_as_resolved": "22%"}, "refractive index": {"bar": "missed, with an error in a change of 11%, against a bar of 3.5% and 22% for predicting no change", "least_change_taken_as_resolved": "13%"}, "mean bond length": {"bar": "missed, with an error in a change of 2.7% among films, against a bar of 2% and 22% for predicting no change", "least_change_taken_as_resolved": "4%"}, "mean coordination number": {"bar": "missed, with an error in a change of 13% (15% among films), against a bar of 10% and 69% for predicting no change", "least_change_taken_as_resolved": "17%"}}, "failed": {"Tauc gap, between like materials": "an error in a change of 29%, against a bar of 9% and 24% for predicting no change"}}, "atoms_in_the_cell": {"Ge": 19, "Se": 81}, "density_g_per_cm3": 4.035, "youngs_modulus_gpa": 10.917, "mean_coordination": 2.38, "mean_bond_length_angstrom": 2.373, "formation_energy_ev_per_atom": -0.08, "static_dielectric_constant": 7.454, "refractive_index": 2.443, "tauc_gap_ev": 1.8, "bulk_modulus_gpa": 9.874, "shear_modulus_gpa": 4.149, "electronic_dielectric_constant": 5.924, "hse06_gap_between_levels_at_gamma_ev": 1.855, "failures": [], "structure_from_the_learned_potential": {"cubic_cell_side_angstrom": 14.613, "positions_angstrom": {"Ge": [[12.127, 9.931, 0.134], [2.434, 10.31, 10.347], [10.663, 5.175, 10.902], [2.504, 14.396, 1.758], [0.329, 3.769, 6.654], [12.535, 6.168, 7.779], [7.329, 10.242, 9.342], [6.156, 4.194, 5.227], [10.155, 8.306, 9.18], [8.134, 14.375, 1.767], [1.974, 1.543, 4.693], [6.038, 13.421, 9.805], [5.572, 4.443, 14.465], [11.291, 13.323, 14.081], [6.965, 9.984, 2.204], [11.313, 4.392, 14.3], [8.645, 3.3, 13.23], [8.499, 2.086, 4.151], [0.663, 10.434, 12.764]], "Se": [[13.202, 0.753, 6.321], [11.367, 6.316, 5.686], [6.463, 2.433, 13.478], [1.845, 3.931, 4.836], [3.323, 3.95, 0.443], [6.414, 10.455, 11.52], [4.153, 8.508, 3.56], [6.857, 8.031, 8.699], [0.672, 12.764, 13.173], [1.836, 12.1, 2.198], [12.472, 4.298, 1.763], [9.672, 7.292, 11.253], [7.974, 8.25, 3.478], [5.843, 6.237, 12.879], [1.716, 11.948, 4.512], [8.729, 8.693, 14.191], [7.546, 2.051, 2.001], [6.289, 11.903, 8.0], [13.527, 0.218, 8.574], [10.488, 2.174, 14.262], [9.671, 10.605, 9.404], [8.797, 0.659, 8.232], [14.26, 8.97, 14.304], [3.724, 8.654, 9.224], [8.788, 7.469, 7.427], [12.539, 4.974, 12.38], [10.746, 8.055, 0.665], [2.065, 0.977, 13.192], [6.771, 1.004, 9.309], [3.755, 14.396, 14.33], [2.511, 12.402, 9.177], [3.821, 0.74, 3.494], [5.55, 5.758, 6.908], [7.267, 12.632, 11.685], [6.186, 8.692, 4.945], [7.165, 0.593, 5.475], [13.303, 6.423, 2.143], [14.098, 12.589, 5.171], [2.858, 7.457, 5.975], [12.658, 13.2, 1.404], [11.611, 13.55, 9.107], [3.783, 13.778, 10.537], [10.622, 1.078, 3.895], [12.055, 8.253, 4.524], [12.401, 0.304, 12.672], [3.022, 10.021, 12.626], [6.086, 13.155, 1.815], [2.841, 3.171, 12.877], [6.458, 11.762, 3.699], [2.33, 0.661, 6.896], [13.256, 10.976, 6.67], [9.459, 13.654, 3.639], [12.485, 8.241, 8.857], [0.668, 1.234, 1.362], [10.267, 0.534, 10.135], [1.378, 2.313, 8.265], [8.984, 14.027, 14.174], [0.271, 5.808, 7.841], [11.301, 10.136, 5.695], [1.073, 6.427, 1.748], [14.596, 0.796, 3.611], [4.808, 3.908, 10.101], [13.756, 13.404, 11.5], [5.467, 2.102, 6.13], [0.1, 9.921, 10.523], [8.931, 3.531, 10.923], [3.561, 9.46, 7.02], [3.917, 4.452, 8.049], [9.116, 5.411, 14.24], [4.099, 5.794, 11.435], [8.515, 4.266, 5.011], [12.731, 3.083, 6.088], [4.933, 9.161, 1.377], [1.104, 8.471, 2.884], [11.865, 11.133, 2.163], [6.732, 5.292, 1.751], [8.197, 10.8, 0.374], [4.974, 4.998, 3.303], [11.35, 4.392, 8.781], [11.278, 11.211, 12.958], [0.716, 7.857, 5.127]]}}, "structure_relaxed_by_dft": {"cubic_cell_side_angstrom": 14.737, "positions_angstrom": {"Ge": [[12.237, 10.007, 0.114], [2.456, 10.416, 10.399], [10.73, 5.249, 10.989], [2.518, 14.531, 1.83], [0.322, 3.801, 6.734], [12.643, 6.193, 7.859], [7.409, 10.292, 9.394], [6.195, 4.16, 5.279], [10.225, 8.347, 9.228], [8.217, 14.506, 1.779], [1.963, 1.592, 4.751], [6.121, 13.464, 9.909], [5.663, 4.47, 14.619], [11.361, 13.406, 14.198], [7.025, 10.143, 2.158], [11.404, 4.457, 14.387], [8.715, 3.383, 13.346], [8.569, 2.08, 4.175], [0.684, 10.516, 12.847]], "Se": [[13.264, 0.778, 6.441], [11.492, 6.301, 5.755], [6.543, 2.473, 13.564], [1.859, 3.98, 4.926], [3.399, 4.012, 0.405], [6.526, 10.475, 11.593], [4.228, 8.632, 3.537], [6.928, 8.075, 8.71], [0.702, 12.847, 13.261], [1.799, 12.243, 2.216], [12.589, 4.381, 1.716], [9.731, 7.378, 11.325], [8.034, 8.38, 3.417], [5.941, 6.251, 12.994], [1.641, 12.0, 4.522], [8.831, 8.781, 14.367], [7.674, 2.07, 1.986], [6.365, 11.991, 8.072], [13.558, 0.253, 8.709], [10.564, 2.224, 14.341], [9.752, 10.662, 9.42], [8.836, 0.774, 8.387], [14.368, 9.037, 14.371], [3.735, 8.765, 9.262], [8.87, 7.53, 7.45], [12.616, 5.074, 12.462], [10.831, 8.162, 0.754], [2.115, 0.973, 13.384], [6.78, 0.964, 9.455], [3.761, 14.456, 14.52], [2.54, 12.552, 9.297], [3.824, 0.722, 3.595], [5.497, 5.779, 6.885], [7.366, 12.662, 11.779], [6.266, 8.76, 4.912], [7.22, 0.572, 5.459], [13.448, 6.5, 2.11], [14.167, 12.71, 5.202], [2.862, 7.569, 6.004], [12.764, 13.284, 1.374], [11.664, 13.691, 9.245], [3.889, 13.759, 10.738], [10.699, 1.052, 3.921], [12.198, 8.242, 4.594], [12.499, 0.24, 12.784], [3.051, 10.106, 12.683], [6.136, 13.324, 1.854], [3.01, 3.11, 12.977], [6.512, 11.897, 3.69], [2.269, 0.666, 6.925], [13.316, 11.102, 6.689], [9.535, 13.755, 3.647], [12.572, 8.282, 8.912], [0.7, 1.268, 1.407], [10.335, 0.597, 10.26], [1.308, 2.315, 8.328], [9.066, 14.155, 14.298], [0.254, 5.83, 7.951], [11.411, 10.162, 5.692], [1.123, 6.572, 1.876], [14.699, 0.865, 3.649], [4.979, 3.923, 10.174], [13.847, 13.436, 11.614], [5.56, 2.093, 6.244], [0.102, 10.033, 10.594], [8.988, 3.615, 11.027], [3.676, 9.532, 7.027], [3.995, 4.445, 8.139], [9.227, 5.5, 14.35], [4.196, 5.73, 11.566], [8.558, 4.267, 5.049], [12.837, 3.11, 6.148], [4.983, 9.288, 1.352], [1.019, 8.63, 2.959], [12.021, 11.206, 2.154], [6.739, 5.375, 1.817], [8.3, 10.944, 0.337], [5.006, 5.049, 3.371], [11.436, 4.436, 8.88], [11.3, 11.282, 13.091], [0.688, 8.012, 5.225]]}}, "run_times": ["melt and quench on a learned NEP in LAMMPS, and an anneal on PET-MAD-S 1.6, 6 runs (100 atoms): 662 to 1,177 s each on 4 vCPUs (AMD EPYC, Intel Xeon).", "r²SCAN+rVV10 relaxation in VASP, 6 runs (100 atoms): 343 to 1,573 s each on 16 vCPUs (AMD EPYC, Intel Xeon).", "r²SCAN response to a field in VASP, 4 runs (100 atoms): 1,077 to 2,618 s each on 16 vCPUs (AMD EPYC, Intel Xeon).", "r²SCAN+rVV10 force constants in VASP, 4 runs (100 atoms): 422 to 824 s each on 16 vCPUs (AMD EPYC, Intel Xeon).", "r²SCAN+rVV10 elastic constants in VASP, 6 runs (100 atoms): 700 to 1,347 s each on 16 vCPUs (AMD EPYC, Intel Xeon).", "HSE06 levels in VASP, 4 runs (100 atoms): 149 to 388 s each on 16 vCPUs (AMD EPYC, Intel Xeon).", "r²SCAN optical spectrum in VASP, 4 runs (100 atoms): 370 to 726 s each on 16 vCPUs (AMD EPYC, Intel Xeon)."]}